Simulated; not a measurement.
{"formula": "NaBaP3O9", "space_group": "P2_12_12_1", "property": "point defect", "of": {"defect": "interstitial Ba"}, "method": {"name": "r²SCAN supercell at one k-point, searched from several starting structures in PBEsol, corrected for its size, and set against HSE06's band edges", "program": "VASP 6.6.1, with our DFT code for the band edges and the permittivity, and pydefect 0.10.1 for the correction"}, "notes": ["Charges from +2 to −2 were calculated, in a supercell of 112 atoms whose images lie 11.5 Å apart. There, at one mean-value k-point, away from Γ, VASP relaxed 13 defect structures with PBEsol, and then, with r²SCAN, the best at each charge that the defect held. A relaxation stops, often at its first step in the second functional, once it is predicted to gain under 4 meV more in the first or 8 meV in the second, and that gain is counted. One that runs out of steps may have up to 50 meV left. The size correction (after Kumagai and Oba) uses a static permittivity of 5.9 to 6.4 by axis.", "The remaining notes are on the crystal's structure and ground state.", "The gap in r²SCAN is typically 20 to 30% too narrow, by our tests."], "caution": "Some of these results are doubtful; see the notes after them.", "structure": {"cell": {"a": 5.773, "b": 11.09, "c": 12.32}, "sites": [["Na", "4a", 0.102, 0.0245, 0.3647], ["Ba", "4a", 0.0965, 0.3925, 0.4176], ["P", "4a", 0.09, 0.2996, 0.6854], ["P", "4a", 0.1022, 0.6512, 0.6438], ["P", "4a", 0.115, 0.9121, 0.6292], ["O", "4a", 0.0106, 0.0611, 0.9275], ["O", "4a", 0.0218, 0.999, 0.5481], ["O", "4a", 0.0846, 0.1805, 0.7593], ["O", "4a", 0.0816, 0.4028, 0.7766], ["O", "4a", 0.1062, 0.7785, 0.58], ["O", "4a", 0.1224, 0.8038, 0.8846], ["O", "4a", 0.1576, 0.062, 0.1807], ["O", "4a", 0.169, 0.3741, 0.1943], ["O", "4a", 0.1845, 0.6931, 0.1271]], "relaxed_in": "r²SCAN", "starting_structure": "a measured one from the Crystallography Open Database"}, "values": {"host_band_gap_eV": 7.45, "stable_charges": [2], "further_charges_may_be_stable": true, "transition_levels": [], "formation_energy_with_fermi_level_at_valence_band_top_eV": {"+2": -5.24}, "formation_energy_with_fermi_level_in_mid_gap_eV": 2.22, "growth_for_these_energies": {"favours_the_defect": "most", "chemical_potentials_from_elements_at_0_K_eV": {"Ba": -5.22}, "in_equilibrium_with": ["elemental P", "solid NaPO₃ from the Materials Project", "solid Ba₂P₂O₇ from the Materials Project"]}, "opposite_growth": {"chemical_potentials_from_elements_at_0_K_eV": {"Ba": -8.76}, "in_equilibrium_with": ["O₂ gas at 1000 K and 1 bar", "solid NaPO₃ from the Materials Project", "solid Ba₂P₆O₁₇ from the Materials Project"], "adds_to_formation_energy_eV": 3.54}}, "ground_state": {"method": "r²SCAN", "program": "our DFT code", "energy_above_hull_meV_per_atom": 0, "magnetic_order": "none"}, "notes_on_the_results": {"notes": ["Aligned by the mean electrostatic potential, HSE06's valence-band top lies 0.85 eV below r²SCAN's, and its conduction-band bottom 0.31 eV above r²SCAN's, whose gap is 6.29 eV with the supercell's settings. Unless it is said below, a deep level stays put while those edges move, so its depth changes by that edge's shift.", "At a charge of +2, it has 8 O at 2.58 to 3.13 Å, and one Na atom has moved 3.6 Å away from it. At a charge of −2, it has 6 O at 2.57 to 2.91 Å and 1 P at 3.02 Å, and 2 O atoms have moved 1.3 to 1.6 Å off their sites.", "From its element at 0 K, whatever else that would form, it costs 5.22 eV less.", "The following capture's numbers are only for information, and aren't settled, since the energy of one of its two charges isn't. At a charge of −2 the defect can capture a hole from the valence-band top, which frees 4.70 eV. The atoms then rearrange, by 9.7 amu^½ Å in mass-weighted distance, and give 1.38 eV to phonons, so the emission peaks at 3.31 eV. Of that relaxation, 0.37 eV is the correction for the cell's size, mostly for the ions' polarisation beyond it. The motion and its forces are only those within the cell. An atom moves by 1.5 Å or more, so that distance is too long if a like site lies nearer. By the forces that set off that motion, the phonons' mean energy is 56 meV, and so the Huang–Rhys factor is 24. That makes the band 0.66 eV wide at half its height in the cold, and 0.74 eV at 300 K. The two states' parabolas cross 2.0 eV up, which is the classical barrier to capture without light. Any error in HSE06's gap passes into these energies. This capture is at the level (−1/−2), 4.70 eV above the valence-band top and 2.76 eV below the conduction-band bottom. That isn't among the levels above, since the state at a charge of −1 misses being stable by 0.44 eV where it comes nearest. In that state, with one unpaired electron and 63% of the atoms' spin on one P and one O, it has 8 O at 2.54 to 3.09 Å, and one O atom has moved 1.5 Å off its site.", "At a charge of −2 the defect has more electrons than its kind usually holds. The extra electrons may be trapped on the host's atoms beside it, and no run shows whether they would be lower if trapped far away.", "A charge more negative than 0 would be unusual for this defect, and isn't counted. Whether a charge more negative than +2 is stable isn't known, since that turns on an energy that this method can't give.", "These numbers aren't settled, and are only for information. With the Fermi level at the valence-band top, the formation energy came out at 0.42 eV at a charge of +1, 6.35 eV at 0, 10.62 eV at −1 and 15.31 eV at −2. Counted from the valence-band top, the runs put the level (+2/−2) at 5.14 eV.", "O₂ is taken as no richer than at 1000 K and 1 bar, and all else is at 0 K. With the Fermi level less than 2.62 eV above the valence-band top its energy is below zero, so it would form until it had pushed the Fermi level back.", "Only its likeliest places were calculated, so a lower one may have been missed. At a charge of +2 it has pushed one Na so far that it may have taken that atom's site, and left that atom as the interstitial. The two may then cost less apart. Only the nearest neighbours are listed, so longer bonds may be left out. HSE06 often makes so wide a gap too narrow, by a few tenths of an eV or, in the widest, by over 2 eV, so levels may lie further from one edge or both than is given, and one just inside the true gap may be missed. The edges' error also passes into the formation energies of charged states, and of those with a shallow or localised carrier."], "on_the_method": {"known_error": "This sort of defect wasn't checked systematically, but donors' levels deeper than 0.1 eV were 0.4 eV from measured ones on average, and anion vacancies' 0.6 eV; formation energies were 0.5 eV off for Schottky and Frenkel pairs, nearly all in halides, and a like calculation of neutral oxygen vacancies was 0.8 eV off."}}, "run_times": {"this_property": ["Our DFT code, r²SCAN single point (56 atoms, 12 k-points): 51 s on 4 vCPUs (AMD EPYC).", "Our DFT code, HSE06 single point with band energies (56 atoms, 8 k-points, bands at 2 k-points): 4.3 min on 32 vCPUs (AMD EPYC).", "Our DFT code, r²SCAN single point with band energies (56 atoms, 45 k-points, bands at 4 k-points): 24 s on 16 vCPUs (AMD EPYC).", "Our DFT code, r²SCAN DFPT Γ-point phonons, permittivity and Born charges with their ground state (56 atoms, 12 k-points, further k-points of its own for the field's response): 4.7 min on 16 vCPUs (AMD EPYC).", "pydefect, finite-size charge corrections, 16 runs: 2 to 4 s each on 4 vCPUs, summing to 43 s.", "Its runs, timed or not, include those on the perfect crystal, and any on an element, but not those behind its hull of competing phases."]}}